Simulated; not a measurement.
{"formula": "RbBiGeS4", "space_group": "P2_1/c", "property": "relaxed structure and ground state", "method": {"name": "r²SCAN+D3", "program": "dft", "in_general": "The crystal is relaxed with density functional theory in a plane-wave PAW code, using r²SCAN+D3, with spin. That is r²SCAN, a meta-GGA functional, with the D3(BJ) correction for dispersion forces. DFT starts from a learned potential's guess (PET-MAD or PET-OMat) where that lies near the starting structure, and from the starting structure too where the guess goes far. A few collinear magnetic orders are tried wherever a moment survives, and the relaxation keeps the starting symmetry unless such an order lowers it. All this is at 0 K, for perfectly ordered crystals, without zero-point energy, spin–orbit coupling or a Hubbard U. D3 adds an attraction between pairs of atoms, whose strength goes by their elements and their numbers of neighbours. It is used with Becke–Johnson damping and without its three-body term. D4 has one, but its pair terms differ too, since they depend on charges and have other fitted numbers. In the binding between layers, chains or molecules, that difference outweighed the triples in about half of 38 crystals that we compared. For some elements the pairs' strength can change abruptly with the number of neighbours, which put steps of up to 75 meV per atom in the energies of their measured crystals as we scaled the cells. Such steps turned up with Cr, Mn, Fe, Co, Ni, Ge, Mo, Tc, Ru, Pd, In, Sn, W, Re, Tl and Pb, though seldom with some of them.", "caveats": ["Spin–orbit coupling, which is left out, may narrow this gap. In our tests on 266 insulators with bismuth, pooled over methods from PBE and r²SCAN to hybrids and G₀W₀, it took 0.45 eV off the gap in the median, and up to 1.7."]}, "notes": ["The dispersion term of r²SCAN+D3 can change abruptly with an atom's number of neighbours. As we scaled measured crystals' cells, this put steps of up to 5 meV per atom in the energies of some with Ge. We didn't check this crystal or its elements' references for such a step. One could make its cell and energy wrong."], "structure": {"cell": {"a": 6.577, "b": 6.79, "c": 17.807, "beta": 108.27}, "sites": [["Rb", "4e", 0.2239, 0.2497, 0.466], ["Bi", "4e", 0.2627, 0.2021, 0.2204], ["Ge", "4e", 0.2935, 0.7306, 0.8414], ["S", "4e", 0.0854, 0.7511, 0.4165], ["S", "4e", 0.0865, 0.6735, 0.7175], ["S", "4e", 0.4751, 0.5125, 0.1352], ["S", "4e", 0.503, 0.0041, 0.1446]], "relaxed_in": "r²SCAN+D3", "starting_structure": "a measured one from the Crystallography Open Database", "before_relaxation": {"space_group": "P2_1/c", "cell": {"a": 6.586, "b": 6.856, "c": 17.981, "beta": 109.07}, "sites": [["Rb", "4e", 0.2097, 0.2431, 0.4646], ["Bi", "4e", 0.2653, 0.1829, 0.2193], ["Ge", "4e", 0.2988, 0.7263, 0.8437], ["S", "4e", 0.087, 0.7398, 0.4152], ["S", "4e", 0.0954, 0.6712, 0.719], ["S", "4e", 0.4796, 0.521, 0.1309], ["S", "4e", 0.4964, 0.0103, 0.1426]]}}, "values": {"volume_Å3_per_atom": 26.97, "density_g_per_cm3": 4.36, "formation_energy_eV_per_atom": -0.773, "band_gap_eV": 2.15, "least_direct_gap_eV": 2.25, "magnetic_order": "none"}, "measured": ["Measured at 153 K: a = 6.586 Å, b = 6.856 Å, c = 17.981 Å and β = 109.07° (Yao et al., Inorganic Chemistry, 2002; COD 4319064). The relaxed volume is 1.6% smaller. In the measured cell, the relaxed fractional coordinates put every atom within 0.14 Å of its measured place."], "notes_on_the_results": {"notes": ["Relaxed RbBiGeS₄: space group P2_1/c, 28 atoms in the primitive cell, 26.97 Å³ per atom, 4.36 g/cm³", "Neighbours: Rb has 8 S at 3.31 to 3.56 Å. Bi has 7 S at 2.73 to 3.17 Å. Ge has 4 S at 2.19 to 2.23 Å [GeS₄ tetrahedron, angles 103 to 117°]. S1 has 1 Ge at 2.20 Å, 1 Bi at 2.79 Å (Ge–S–Bi 88°) and 3 Rb (1 at 3.34, 1 at 3.55 and 1 at 3.56 Å). S2 has 1 Ge at 2.23 Å, 2 Bi at 2.80 and 2.97 Å and 1 Rb at 3.31 Å. S3 has 1 Ge at 2.19 Å, 2 Bi at 2.91 and 3.17 Å and 2 Rb at 3.44 and 3.46 Å. S4 has 1 Ge at 2.21 Å, 2 Bi at 2.73 and 3.17 Å and 2 Rb at 3.51 and 3.55 Å. The shortest Bi–Ge distance is 3.46 Å and Rb–Ge 3.88 Å.", "Formation energy: −0.773 eV per atom, from bcc Rb (space group Im-3m), rhombohedral Bi (space group R-3m), Ge (space group Fd-3m) and orthorhombic S₈ (space group Fddd).", "Magnetism: no moments survive from a start with parallel spins.", "Band gap (r²SCAN+D3): 2.15 eV, indirect, from a point near k = (0.22, 0.17, −0.47) to the zone-boundary point k = (0.5, 0, 0). The least direct gap is 2.25 eV, at the zone-boundary point k = (0.5, 0, 0). Spin–orbit coupling, which is left out, may narrow this gap. In our tests on 266 insulators with bismuth, pooled over methods from PBE and r²SCAN to hybrids and G₀W₀, it took 0.45 eV off the gap in the median, and up to 1.7. Here k is in the reciprocal axes of the conventional cell."]}, "run_times": {"this_calculation": ["r²SCAN+D3 single point, 2 runs (28 atoms): 15 s (12 k-points, spin-polarised) and 27 s (60 k-points) on 16 vCPUs (Intel Xeon).", "r²SCAN+D3 relaxation (28 atoms, 12 k-points, 9 steps): 19 s on 16 vCPUs (AMD EPYC).", "r²SCAN+D3 single point with band energies, 3 runs (28 atoms, 12 k-points): from 20 s (bands at 27 k-points) to 30 s (bands at 58 k-points) on 16 vCPUs, summing to 73 s.", "s-dftd3, D3 dispersion energies at several volumes (28 atoms): 2 s on 4 vCPUs (AMD EPYC).", "Together these used 36 vCPU-minutes."]}}